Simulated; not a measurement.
{"formula": "PtO2", "space_group": "P-3m1", "property": "Seebeck coefficient against doping and temperature", "of": {"carriers": "holes"}, "method": {"name": "Boltzmann equation at a constant relaxation time, on r²SCAN's bands with spin–orbit coupling and without rVV10", "program": "The DFT code and BoltzTraP2 26.3.1", "known_error": "In our only tests with gaps over 1 eV in r²SCAN, on three oxides and TiCoSb, whose gaps reach 2.2 eV, it fell short of all 14 measured coefficients, typically by a third."}, "notes": ["BoltzTraP2 interpolated the bands from 420 k-points that symmetry leaves distinct, and misses further points near the edges by about 1 meV.", "Each mass is that of one parabolic band with as many holes and the same conductivity or Seebeck coefficient.", "The values without an axis are for grains of all orientations side by side.", "While one sign of carrier conducts, the coefficient depends on how the relaxation time changes with energy, and not on its length. The second set of values has scattering in proportion to the density of states, which in doped crystals missed measurements by more, nearly always falling short, and sometimes had the wrong sign.", "Doping only moves the Fermi level in the static crystal's bands, which is crude at 10²¹ per cm³. Phonon drag and polarons are left out, and whether the crystal can be so doped or so heated isn't calculated.", "The remaining notes are on the crystal's structure and ground state.", "A real form can lie above another if it is made at high pressure or temperature. DFT can also misrank two forms, as r²SCAN puts rutile above anatase, and hcp Co above bcc.", "In our tests on compounds of Rh, Ir, Pd, Pt or Au with oxygen or a halogen, the gap in r²SCAN+rVV10 was typically 30 to 50% narrower than HSE06's, which may itself be too wide."], "caution": "Some of these results are doubtful; see the notes after them.", "structure": {"cell": {"a": 3.122, "c": 4.024}, "sites": [["Pt", "1a", 0, 0, 0], ["O", "2d", "1/3", "2/3", 0.2308]], "relaxed_in": "r²SCAN+rVV10", "starting_structure": "a calculated one from the Materials Project"}, "values": {"net_doping_per_cm3": [1e+18, 1e+19, 1e+20, 1e+21], "seebeck_coefficient_microvolt_per_K": {"300 K": [761, 562, 364, 167], "600 K": [820, 622, 423, 226], "900 K": [851, 656, 458, 260]}, "seebeck_coefficient_with_scattering_by_density_of_states_microvolt_per_K": {"300 K": [751, 553, 355, 160], "600 K": [822, 623, 425, 230], "900 K": [853, 662, 464, 267]}, "seebeck_coefficient_by_axis_microvolt_per_K": {"a": {"300 K": [761, 563, 364, 168], "600 K": [823, 624, 426, 229], "900 K": [855, 660, 462, 264]}, "c": {"300 K": [758, 560, 362, 163], "600 K": [799, 600, 402, 200], "900 K": [808, 619, 420, 219]}}, "conductivity_over_relaxation_time_1e18_per_ohm_m_s": {"300 K": [0.01, 0.1, 1.0, 10], "600 K": [0.0094, 0.094, 0.94, 9.2], "900 K": [0.009, 0.089, 0.89, 8.8]}, "conductivity_over_relaxation_time_by_axis_1e18_per_ohm_m_s": {"a": {"300 K": [0.014, 0.14, 1.3, 13], "600 K": [0.013, 0.13, 1.3, 12], "900 K": [0.012, 0.12, 1.2, 12]}, "c": {"300 K": [0.0038, 0.038, 0.38, 3.7], "600 K": [0.0032, 0.032, 0.32, 3.0], "900 K": [0.0026, 0.026, 0.26, 2.5]}}, "undoped_seebeck_coefficient_microvolt_per_K": {"900 K": -446}, "undoped_seebeck_coefficient_with_scattering_by_density_of_states_microvolt_per_K": {"900 K": -629}, "undoped_seebeck_coefficient_by_axis_microvolt_per_K": {"a": {"900 K": -360}, "c": {"900 K": -792}}, "undoped_conductivity_over_relaxation_time_1e18_per_ohm_m_s": {"900 K": 0.00086}, "undoped_conductivity_over_relaxation_time_by_axis_1e18_per_ohm_m_s": {"a": {"900 K": 0.001}, "c": {"900 K": 0.00052}}, "undoped_carriers_of_each_sign_per_cm3": {"900 K": 2.9e+16}, "fermi_level_below_the_valence_band_top_eV": {"300 K": [-0.18, -0.12, -0.06, 0.02], "600 K": [-0.39, -0.27, -0.15, -0.02], "900 K": [-0.62, -0.44, -0.26, -0.07]}, "conductivity_mass_in_electron_masses": {"300 K": [2.7, 2.7, 2.8, 2.8], "600 K": [3.0, 3.0, 3.0, 3.0], "900 K": [3.2, 3.2, 3.2, 3.2]}, "seebeck_mass_in_electron_masses": {"300 K": [7.9, 7.9, 7.8, 7.2], "600 K": [6.3, 6.3, 6.2, 6.0], "900 K": [5.5, 5.5, 5.5, 5.3]}, "highest_power_factor_over_relaxation_time_1e10_W_per_m_K2_s": {"300 K": 28, "600 K": 47, "900 K": 60}, "doping_at_that_power_factor_per_cm3": {"300 K": 9e+20, "600 K": 1e+21, "900 K": 1e+21}, "seebeck_coefficient_at_that_power_factor_microvolt_per_K": {"300 K": 173, "600 K": 226, "900 K": 260}, "gap_of_these_bands_eV": 1.71}, "ground_state": {"method": "r²SCAN+rVV10", "program": "dft", "energy_above_hull_meV_per_atom": 69, "magnetic_order": "none"}, "notes_on_the_results": {"notes": ["The bands have a gap of 1.71 eV, against a gap of 1.68 eV without spin–orbit coupling.", "Within 0.3 eV of their top, the valence bands have maxima at a point near k = (0, 0.14, 0.46) (one valley). Here k is in the reciprocal axes of the conventional cell. Valleys with a barrier of under 15 meV between them count as one.", "The undoped values hang on the gap, and the coefficient above all on the assumption that electrons and holes have the same relaxation time. At 900 K they hold only for a perfect crystal, since a real one's defects can outnumber so few carriers. At 900 K the coefficient can be tens of μV/K off, since the sums count no state over 18 kT from the Fermi level. At 300 and 600 K the gap is too wide for the sums to give them.", "The highest power factor is sought among the dopings of 10¹⁷ to 10²¹ per cm³ that give the coefficient the carriers' own sign, and leave the Fermi level within 0.5 eV of the gap. At 600 and 900 K it is still rising at one of those limits.", "The remaining notes are on the crystal's structure and ground state.", "The crystal lies 69 meV per atom above another structure of this formula, a measured one (COD 1530633) in space group Pnnm."]}, "run_times": {"this_property": ["r²SCAN single point, 2 runs (3 atoms): 4 s (288 k-points) and 7 s (1,152 k-points) on 4 vCPUs (AMD EPYC).", "r²SCAN single point with band energies, 3 runs (3 atoms, 288 k-points): from 4 s (bands at 30 k-points) to 5 s (bands at 80 k-points) on 4 vCPUs (AMD EPYC), summing to 14 s.", "r²SCAN+SOC single point with band energies, 3 runs (3 atoms, 288 k-points): from 11 s (bands at 61 k-points) to 17 s (bands at 268 k-points) on 4 vCPUs (Intel Xeon), summing to 42 s.", "BoltzTraP2, band interpolation and Boltzmann transport (3 atoms, 4 bands, 420 irreducible k-points): 14 s on 4 vCPUs (AMD EPYC).", "BoltzTraP2, band interpolation and search for valleys (3 atoms, 4 bands, 420 irreducible k-points): 9 s on 4 vCPUs (AMD EPYC).", "Together these used 6.0 vCPU-minutes."]}}